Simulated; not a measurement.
{"formula": "MgPtZn", "space_group": "Cmcm", "property": "optical response and colour of a metal", "method": {"name": "r²SCAN", "program": "dft", "known_error": "In our tests on 21 metals, its reflectance near 633 nm missed the measured one by 4 percentage points in the median, but by 19 to 28 in copper, TiN and AuAl₂, and in an earlier test by 38 in VN."}, "notes": ["The spectrum is that of independent particles, without local fields or spin–orbit coupling. The free electrons' damping isn't calculated, but taken as 0.1 eV. The transitions between bands are smeared by 0.1 eV, and their lifetimes, which would smooth peaks and dips, are left out.", "A reflectance is a flat surface's at normal incidence, and the colour is that of its mirror reflection in daylight. They and ε are means over polarisations. The film is free-standing and has that mean ε, and the sunlight is AM1.5G. The sphere is far smaller than the wavelength, and a value for a range is a mean over photon energy.", "The lowest plasmon is taken as the first energy at which ε₁ rises through zero with an ε₂ under 2, or under 5 if that zero is sharp. The strongest peak of energy loss can lie far higher. Over 8 eV ε₁ often grazes zero, so the plasmon can be many eV wide, and another zero could have counted. Its energy hasn't been tested against measurement."], "values": {"unscreened_plasma_energy_of_free_electrons_eV": 6.93, "least_unscreened_plasma_energy_over_polarisations_eV": 5.46, "polarisation_of_plasmon_and_onset": "along a", "lowest_plasmon_eV": 12.06, "interband_onset_eV": null, "reflectance_percent": {"450 nm": 56, "550 nm": 69, "633 nm": 76, "650 nm": 76}, "permittivity_at_633_nm": {"ε1": -14, "ε2": 11}, "interband_ε2": {"0.5 eV": 54, "0.75 eV": 21, "1 eV": 19, "1.25 eV": 24, "1.5 eV": 16, "2 eV": 9.3, "3 eV": 7.2, "5 eV": 5.2}, "plasmonic_quality_−ε1/ε2_at_633_nm": 1.3, "colour_CIELAB": {"L*": 87, "a*": 1, "b*": 11, "C*": 11}, "sunlight_absorbed_by_an_opaque_piece_percent": 27, "daylight_through_a_10_nm_film_percent": 39, "width_of_hyperbolic_range_eV": 0.0, "absorption_of_a_small_sphere_in_water_um2_per_um3": {"400 to 700 nm": 25, "700 to 1350 nm": 3.7}, "mean_interband_ε2_from_800_to_2500_nm": 23}, "structure": {"cell": {"a": 4.158, "b": 9.255, "c": 5.167}, "sites": [["Mg", "4c", 0, 0.2862, 0.25], ["Pt", "4c", 0, 0.5835, 0.25], ["Zn", "4a", 0, 0, 0]], "relaxed_in": "r²SCAN", "starting_structure": "a calculated one, made by putting other elements into a structure from the Materials Project or the Crystallography Open Database and relaxing it with the learned potential PET-OMat"}, "ground_state": {"method": "r²SCAN", "program": "dft", "energy_above_hull_meV_per_atom": 35, "magnetic_order": "none"}, "notes_on_the_results": {"notes": ["The free electrons' plasma energy is 6.93 eV (8.7 along a, 5.5 along b and 6.2 along c). The plasmon is given for light polarised along a, where the crystal conducts best. With the transitions between bands, the lowest plasmon lies at 12.06 eV, where that polarisation's ε₁ rises through zero and ε₂, with the free electrons' part, is 1.6.", "Up to 8 eV, the mean ε₂ of the transitions between bands has a local peak of 6.5 at 4.5 eV. For light polarised along a, the ε₂ of the transitions between bands is already over 1 at 0.3 eV, the lowest energy that is looked at, so no onset is given. A clear window, in which it stays under 1 just above the plasmon, is looked for only where the plasmon lies under 5 eV.", "At 633 nm, by axis, ε is −20 + 4.9i along a, −9.0 + 14i along b and −14 + 13i along c. Depending on the polarisation, it reflects 90% along a, 64% along b and 73% along c, a contrast of 26 points.", "Between 0.5 and 5 eV, a small sphere of it in water absorbs with its most prominent peak at 3.60 eV, where its cross-section for each volume is 70 μm² per μm³ and ε is −2.7 + 4.4i for the polarisation that absorbs most. By 5 eV that cross-section has risen further, to 86. The sphere's plasmon needs ε₁ near −3.5 and a small ε₂.", "From 3.84 eV to 4.38 eV, ε₁ is negative for one polarisation and positive for another, and that is the widest of several such stretches. But to count as hyperbolic it has to be larger in size than ε₂ in both, and no such range is 0.05 eV wide. Within that stretch it comes nearest at 3.98 eV, where ε is −0.81 + 5.0i along a, −0.45 + 6.1i along b and 0.86 + 5.5i along c.", "The remaining notes are on the crystal's structure and ground state.", "The crystal lies 35 meV per atom above another structure of this formula, one built by analogy with a form of MgCoZn, in space group Imma."]}, "run_times": {"this_property": ["r²SCAN single point with independent-particle optics (6 atoms, 672 k-points, 336-point k-mesh for the optics, 83 bands, k·p interpolation between the k-points): 68 s on 4 vCPUs (AMD EPYC)."]}}